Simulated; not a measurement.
{"formula": "Nb2Zn2Al", "space_group": "Cmmm", "property": "orbital make-up of the electronic states", "method": {"name": "r²SCAN, with Löwdin's projections of the states", "program": "our DFT code", "known_error": "In our tests on 61 crystals, our DFT code and VASP agreed within 0.05 eV on a centre and 1 point on a share nine times in ten, but another choice of orbitals often changes a share by 10 to 60% of itself, and typically moves a centre by 0.1 eV, or by 0.3 for an early metal's d and 0.7 for a metal's p."}, "notes": ["Our DFT code projects the states on free atoms' orbitals, made orthogonal by Löwdin's method, and our own script averages over energy, so counts and shares are approximate.", "A shell's centre is the mean energy of the middle 80% of its filled states, over all its element's atoms, and its marks are the means around their 10% and 90% points. Its count includes its share of the bonds, so a formally empty shell has one too.", "In our tests against measurement (in arXiv:1505.05245 and arXiv:2007.11150), r²SCAN put the d states of Zn and Cd 1.6 to 3.2 eV too high.", "Energies are from the Fermi level, and states are counted down to −17 eV. A shell may have gaps between its marks, so its centre is a mean and needn't be a level. Weight in a distant band can pull a mark far out, and the centre too.", "Densities of states are of both spins, and are converged to about 5%, except beside narrow peaks and in dips. Those at the Fermi level are averaged over about 0.1 eV, so beside a steep edge they take in its tail.", "The rest of the states lies in shells that aren't named, such as most elements' outer s, or in no orbital, as between the atoms. Most metals' empty p shells aren't projected on, so their neighbours' counts and shares take in part of that weight."], "structure": {"cell": {"a": 4.228, "b": 12.837, "c": 2.915}, "sites": [["Nb", "4i", 0, 0.1059, 0], ["Zn", "4j", 0, 0.2993, 0.5], ["Al", "2c", 0.5, 0, 0.5]], "relaxed_in": "r²SCAN", "starting_structure": "a calculated one from the Alexandria database"}, "values": {"filled_shells": {"Nb 4d": {"electrons_per_atom": 4.6, "centre_eV": -2.05, "lower_mark_eV": -5.3, "upper_mark_eV": -0.4}, "Zn 3d": {"electrons_per_atom": 9.9, "centre_eV": -7.51, "lower_mark_eV": -8.0, "upper_mark_eV": -7.0}, "Al 3p": {"electrons_per_atom": 2.5, "centre_eV": -3.24, "lower_mark_eV": -6.8, "upper_mark_eV": -1.1}}, "states_at_the_fermi_level_per_eV_per_atom": 0.48, "mean_states_per_eV_per_atom_in_ranges_from_the_fermi_level": {"−1.5 to 0 eV": 0.67, "−0.3 to 0 eV": 0.5, "0 to 0.3 eV": 0.48, "0 to 1.5 eV": 0.51}, "shares_at_the_fermi_level_percent": {"Nb 4d": 77, "Al 3p": 5, "Zn 3d": 2, "the rest": 16}, "states_at_the_fermi_level_per_eV_per_atom_of_its_element": {"Nb 4d": 0.93, "Zn 3d": 0.019, "Al 3p": 0.12}}, "ground_state": {"method": "r²SCAN", "program": "our DFT code", "energy_above_hull_meV_per_atom": 105, "magnetic_order": "none"}, "notes_on_the_results": {"notes": ["Within 1.5 eV of the Fermi level the density of states, per eV and atom and averaged over about 0.1 eV, is highest (0.99) at the lower end of that range. Within 1.5 eV of the Fermi level it is lowest (0.28) at +0.45 eV."]}, "run_times": {"this_property": ["Our DFT code, r²SCAN single point with density of states (5 atoms, 972 k-points, 5,632-point k-mesh for the density of states): 16 s on 16 vCPUs (Intel Xeon)."]}}